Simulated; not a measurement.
{"formula": "MgIn2Te2Se2", "space_group": "C2", "property": "Seebeck coefficient against doping and temperature", "of": {"carriers": "electrons"}, "method": {"name": "Boltzmann equation at a constant relaxation time, on HSE06's bands with spin–orbit coupling, as our own script fitted them to its levels and r²SCAN's", "program": "The DFT code and BoltzTraP2 26.3.1", "known_error": "In our only tests with gaps over 1 eV in r²SCAN, on three oxides and TiCoSb, whose gaps reach 2.2 eV, it fell short of all 14 measured coefficients, typically by a third."}, "notes": ["BoltzTraP2 interpolated the bands from 264 k-points that symmetry leaves distinct, and misses further points near the edges by about 1 meV.", "Each mass is that of one parabolic band with as many electrons and the same conductivity or Seebeck coefficient.", "The values without an axis are for grains of all orientations side by side. In so low a symmetry the axes are the conductivity's principal ones, which are found anew at each doping and temperature.", "While one sign of carrier conducts, the coefficient depends on how the relaxation time changes with energy, and not on its length. The second set of values has scattering in proportion to the density of states, which in doped crystals missed measurements by more, nearly always falling short, and sometimes had the wrong sign.", "Doping only moves the Fermi level in the static crystal's bands, which is crude at 10²¹ per cm³. Phonon drag and polarons are left out, and whether the crystal can be so doped or so heated isn't calculated.", "The remaining notes are on the crystal's structure and ground state.", "The gap in r²SCAN+rVV10 is typically 20 to 30% too narrow, by our tests.", "With spin–orbit coupling a gap in r²SCAN+rVV10 is usually too narrow, so it needn't be nearer the real one than the gap without."], "caution": "Some of these results are doubtful; see the notes after them.", "values": {"net_doping_per_cm3": [1e+18, 1e+19, 1e+20, 1e+21], "seebeck_coefficient_microvolt_per_K": {"300 K": [-278, -111, -39, null], "600 K": [-373, -188, -82, null], "900 K": [-442, -254, -127, null]}, "seebeck_coefficient_with_scattering_by_density_of_states_microvolt_per_K": {"300 K": [-226, -71, 11, null], "600 K": [-312, -130, 0, null], "900 K": [-364, -174, -21, null]}, "seebeck_coefficient_by_axis_microvolt_per_K": {"best conducting": {"300 K": [-278, -111, -41, null], "600 K": [-374, -189, -87, null], "900 K": [-447, -259, -138, null]}, "second": {"300 K": [-278, -111, -38, null], "600 K": [-372, -188, -79, null], "900 K": [-441, -252, -123, null]}, "third": {"300 K": [-278, -111, -38, null], "600 K": [-372, -187, -77, null], "900 K": [-438, -249, -114, null]}}, "conductivity_over_relaxation_time_1e18_per_ohm_m_s": {"300 K": [0.14, 1.3, 9.7, null], "600 K": [0.13, 1.2, 9.3, null], "900 K": [0.12, 1.1, 8.6, null]}, "conductivity_over_relaxation_time_by_axis_1e18_per_ohm_m_s": {"best conducting": {"300 K": [0.16, 1.5, 11, null], "600 K": [0.15, 1.4, 11, null], "900 K": [0.13, 1.3, 10, null]}, "second": {"300 K": [0.14, 1.3, 9.1, null], "600 K": [0.12, 1.2, 8.7, null], "900 K": [0.11, 1.1, 8.0, null]}, "third": {"300 K": [0.13, 1.2, 8.7, null], "600 K": [0.12, 1.1, 8.3, null], "900 K": [0.1, 1.0, 7.5, null]}}, "undoped_seebeck_coefficient_microvolt_per_K": {"900 K": -490}, "undoped_seebeck_coefficient_with_scattering_by_density_of_states_microvolt_per_K": {"900 K": -950}, "undoped_seebeck_coefficient_by_axis_microvolt_per_K": {"best conducting": {"900 K": -113}, "second": {"900 K": -742}, "third": {"900 K": -940}}, "undoped_conductivity_over_relaxation_time_1e18_per_ohm_m_s": {"900 K": 7e-05}, "undoped_conductivity_over_relaxation_time_by_axis_1e18_per_ohm_m_s": {"best conducting": {"900 K": 0.0001}, "second": {"900 K": 5.6e-05}, "third": {"900 K": 5.3e-05}}, "undoped_carriers_of_each_sign_per_cm3": {"900 K": 450000000000000.0}, "fermi_level_above_the_conduction_band_bottom_eV": {"300 K": [-0.01, 0.08, 0.33, null], "600 K": [-0.09, 0.05, 0.31, null], "900 K": [-0.2, 0.0, 0.27, null]}, "conductivity_mass_in_electron_masses": {"300 K": [0.2, 0.21, 0.29, null], "600 K": [0.22, 0.23, 0.3, null], "900 K": [0.24, 0.25, 0.33, null]}, "seebeck_mass_in_electron_masses": {"300 K": [0.18, 0.19, 0.28, null], "600 K": [0.19, 0.2, 0.31, null], "900 K": [0.22, 0.23, 0.35, null]}, "highest_power_factor_over_relaxation_time_1e10_W_per_m_K2_s": {"300 K": 2.8, "600 K": 11, "900 K": 22}, "doping_at_that_power_factor_per_cm3": {"300 K": 3e+20, "600 K": 3e+20, "900 K": 4e+20}, "seebeck_coefficient_at_that_power_factor_microvolt_per_K": {"300 K": -35, "600 K": -67, "900 K": -94}, "with_a_coefficient_of_at_least_100_microvolt_per_K": {"highest_power_factor_over_relaxation_time_1e10_W_per_m_K2_s": {"300 K": 1.7, "600 K": 5.0, "900 K": 21}, "doping_at_that_power_factor_per_cm3": {"300 K": 7e+18, "600 K": 5e+19, "900 K": 3e+20}, "seebeck_coefficient_at_that_power_factor_microvolt_per_K": {"300 K": -134, "600 K": -100, "900 K": -100}}, "gap_of_these_bands_eV": 1.76}, "structure": {"cell": {"a": 8.548, "b": 11.88, "c": 6.066, "beta": 133.76}, "sites": [["Mg", "2a", 0, 0, 0], ["In", "2a", 0, 0.5098, 0], ["In", "2b", 0, 0.2686, 0.5], ["Te", "4c", 0.225, 0.6492, 0.5089], ["Se", "4c", 0.2443, 0.8795, 0.9829]], "relaxed_in": "r²SCAN+rVV10", "starting_structure": "a calculated one, made by putting other elements into a structure from the Materials Project or the Crystallography Open Database and relaxing it with the learned potential PET-OMat"}, "ground_state": {"method": "r²SCAN+rVV10", "program": "dft", "energy_above_hull_meV_per_atom": 41, "magnetic_order": "none"}, "notes_on_the_results": {"notes": ["The bands are r²SCAN's, corrected by a fit to HSE06's own levels at 49 k-points. Near the edges the fit misses a point that is left out of it by about 1 meV, on average.", "The bands have a gap of 1.76 eV, against a gap of 1.44 eV in r²SCAN with spin–orbit coupling.", "Within 0.3 eV of their bottom, the conduction bands have minima at Γ (one valley).", "The undoped values hang on the gap, and the coefficient above all on the assumption that electrons and holes have the same relaxation time. At 900 K they hold only for a perfect crystal, since a real one's defects can outnumber so few carriers. At 900 K the coefficient can be tens of μV/K off, since the sums count no state over 18 kT from the Fermi level. At 300 and 600 K the gap is too wide for the sums to give them.", "A null Seebeck coefficient at one doping is where the Fermi level would lie over 0.5 eV beyond the gap, which wasn't calculated.", "The highest power factor is sought among the dopings of 10¹⁷ to 10²¹ per cm³ that give the coefficient the carriers' own sign, and leave the Fermi level within 0.5 eV of the gap. At 300, 600 and 900 K it is still rising at one of those limits. At 300, 600 and 900 K its coefficient is under 100 μV/K in size, so the carriers' own conduction of heat would leave a poor thermoelectric."]}, "run_times": {"this_property": ["r²SCAN single point, 2 runs (7 atoms): 12 s (45 k-points) and 28 s (200 k-points) on 4 vCPUs (AMD EPYC).", "r²SCAN single point with band energies, 2 runs (7 atoms, 45 k-points): 16 s (bands at 20 k-points) and 34 s (bands at 109 k-points) on 4 vCPUs (AMD EPYC).", "r²SCAN+SOC single point with band energies, 4 runs (7 atoms, 45 k-points): from 12 s (bands at 8 k-points) to 59 s (bands at 97 k-points) on 16 vCPUs (Intel Xeon), summing to 2.5 min.", "r²SCAN+SOC single point with band energies (7 atoms, 45 k-points, bands at 4 k-points): 37 s on 4 vCPUs (Intel Xeon).", "Gaussian-process model of a hybrid's correction to the bands, 3 runs: 2 s each on 4 vCPUs (Intel Xeon), summing to 6 s.", "HSE06+SOC single point with band energies, 2 runs (7 atoms, 16 k-points, light settings): 1.8 min (bands at 18 k-points) and 4.7 min (bands at 23 k-points) on 16 vCPUs (Intel Xeon).", "BoltzTraP2, band interpolation and Boltzmann transport (7 atoms, 14 bands, 264 irreducible k-points): 7 s on 4 vCPUs (Intel Xeon).", "BoltzTraP2, band interpolation and search for valleys (7 atoms, 14 bands, 264 irreducible k-points): 5 s on 4 vCPUs (Intel Xeon).", "Together these used 2.6 vCPU-hours."]}}